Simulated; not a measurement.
{"formula": "Ni3Pd2Cu", "space_group": "C2/m", "property": "plasma frequency and Fermi velocity", "method": {"name": "r²SCAN", "program": "The DFT code and BoltzTraP2 26.3.1", "known_error": "In our tests on 28 metals, its plasma frequencies missed the measured ones by 13% in the median and were mostly too high, most of all in the magnets Fe and FeSn, at 1.7 and 2.6 times the measured."}, "notes": ["BoltzTraP2 interpolated the bands from 8798 irreducible k-points. The sums over the Fermi surface are at 300 K, without spin–orbit coupling. The plasma frequency is Drude's, unscreened. All electrons are taken to have one mean free path λ, which isn't calculated. Correlations that make electrons heavier are left out.", "These are the figures of the magnetic order that is given, and can change much with that order.", "The remaining notes are on the crystal's structure and ground state.", "r²SCAN can give a metal moments that are too large, or that the real one lacks, and can choose the wrong order."], "values": {"plasma_frequency_eV": 5.44, "rms_fermi_velocity_1e5_m_per_s": 4.09, "resistivity_times_mean_free_path_1e-16_ohm_m2": 9.22, "lowest_plasma_frequency_eV": 5.12, "highest_plasma_frequency_eV": 5.7, "resistivity_times_mean_free_path_along_best_axis_1e-16_ohm_m2": 8.21, "resistivity_times_mean_free_path_along_worst_axis_1e-16_ohm_m2": 11.4, "spin_polarisation_of_current_percent": 48}, "structure": {"cell": {"a": 11.078, "b": 3.673, "c": 8.134, "beta": 117.04}, "sites": [["Ni", "4i", 0.0475, 0, 0.3917], ["Ni", "4i", 0.2857, 0, 0.6072], ["Ni", "4i", 0.3805, 0, 0.3926], ["Pd", "4i", 0.2076, 0, 0.8582], ["Pd", "4i", 0.4685, 0, 0.1411], ["Cu", "4i", 0.1293, 0, 0.139]], "relaxed_in": "r²SCAN", "starting_structure": "a calculated one from the Alexandria database"}, "ground_state": {"method": "r²SCAN", "program": "dft", "energy_above_hull_meV_per_atom": 56, "magnetic_order": "ferromagnetic"}, "notes_on_the_results": {"notes": ["The plasma frequency is 5.70 eV at 3° from a, 5.47 along b and 5.12 at 3° from the normal to the ab plane, with a root mean square of 5.44.", "The resistivity times λ is 8.21 × 10⁻¹⁶ Ω m² along a, 8.63 along b and 11.4 normal to the ab plane, with a harmonic mean of 9.22.", "The mean plasma frequency is 4.68 eV for the majority spin and 2.76 eV for the minority spin, which add in squares. In these sums the two spins have 0.14 and 0.69 states per eV and atom, with root-mean-square velocities of 8.47 and 2.29 × 10⁵ m/s. With one relaxation time, the current's spin polarisation is 48%, in favour of the majority spin."]}, "run_times": {"this_property": ["r²SCAN single point with band energies, 47 runs (12 atoms, 784 k-points, spin-polarised): from 35 s to 2.3 min (both of those: bands at 326 k-points) on 16 vCPUs, summing to 57 min.", "BoltzTraP2, band interpolation and Boltzmann transport, 4 runs (12 atoms): from 26 s (21 bands, 144 irreducible k-points) to 71 s (22 bands, 2,886 irreducible k-points) on 4 vCPUs (Intel Xeon), summing to 2.8 min.", "BoltzTraP2, band interpolation and Boltzmann transport (12 atoms, 22 bands, 8,798 irreducible k-points): 4.3 min on 32 vCPUs (Intel Xeon).", "Together these used 18 vCPU-hours."]}}